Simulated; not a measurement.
{"formula": "Pd7Pt2Ga2", "space_group": "Imm2", "property": "optical response and colour of a metal", "method": {"name": "r²SCAN", "program": "dft", "known_error": "In our tests on 21 metals, its reflectance near 633 nm missed the measured one by 4 percentage points in the median, but by 19 to 28 in copper, TiN and AuAl₂, and in an earlier test by 38 in VN."}, "notes": ["The spectrum is that of independent particles, without local fields or spin–orbit coupling. The free electrons' damping isn't calculated, but taken as 0.1 eV. The transitions between bands are smeared by 0.1 eV, and their lifetimes, which would smooth peaks and dips, are left out.", "A reflectance is a flat surface's at normal incidence, and the colour is that of its mirror reflection in daylight. They and ε are means over polarisations. The film is free-standing and has that mean ε, and the sunlight is AM1.5G. The sphere is far smaller than the wavelength, and a value for a range is a mean over photon energy.", "The lowest plasmon is taken as the first energy at which ε₁ rises through zero with an ε₂ under 2, or under 5 if that zero is sharp."], "values": {"unscreened_plasma_energy_of_free_electrons_eV": 3.34, "least_unscreened_plasma_energy_over_polarisations_eV": 2.93, "polarisation_of_plasmon_and_onset": "along a", "lowest_plasmon_eV": null, "interband_onset_eV": null, "reflectance_percent": {"450 nm": 58, "550 nm": 64, "633 nm": 66, "650 nm": 67}, "permittivity_at_633_nm": {"ε1": -11, "ε2": 22}, "interband_ε2": {"0.5 eV": 100, "0.75 eV": 76, "1 eV": 57, "1.25 eV": 41, "1.5 eV": 33, "2 eV": 22, "3 eV": 12, "5 eV": 5.1}, "plasmonic_quality_−ε1/ε2_at_633_nm": 0.5, "colour_CIELAB": {"L*": 84, "a*": 1, "b*": 5, "C*": 5}, "sunlight_absorbed_by_an_opaque_piece_percent": 33, "daylight_through_a_10_nm_film_percent": 23, "width_of_hyperbolic_range_eV": 0.0, "absorption_of_a_small_sphere_in_water_um2_per_um3": {"400 to 700 nm": 16, "700 to 1350 nm": 3.7}, "mean_interband_ε2_from_800_to_2500_nm": 58}, "structure": {"cell": {"a": 4.018, "b": 11.967, "c": 6.932}, "sites": [["Pd", "2a", 0, 0, 0], ["Pd", "4d", 0, 0.1534, 0.304], ["Pd", "4d", 0, 0.3401, 0.527], ["Pd", "4d", 0, 0.3405, 0.0821], ["Pt", "2a", 0, 0, 0.6032], ["Pt", "2b", 0, 0.5, 0.8048], ["Ga", "4d", 0, 0.1882, 0.8036]], "relaxed_in": "r²SCAN", "starting_structure": "a calculated one from the Alexandria database"}, "ground_state": {"method": "r²SCAN", "program": "dft", "energy_above_hull_meV_per_atom": 32, "magnetic_order": "none"}, "notes_on_the_results": {"notes": ["The free electrons' plasma energy is 3.34 eV (3.8 along a, 3.2 along b and 2.9 along c). The plasmon is given for light polarised along a, where the crystal conducts best. That polarisation's ε₁ first rises through zero at 6.72 eV, but with an ε₂ of 3.6 that is too damped to count as a plasmon. With such a loss a zero counts only if its width is under a fifth of its energy, and this one's width is 5.18 eV. That polarisation has no plasmon up to 24 eV.", "For light polarised along a, the ε₂ of the transitions between bands is already over 1 at 0.3 eV, the lowest energy that is looked at, so no onset is given.", "At 633 nm, depending on the polarisation, it reflects 67% along a, 67% along b and 65% along c, a contrast of 2 points.", "The absorption of a small sphere of it in water has no strong, clear peak between 0.5 and 5 eV, but rises to 90 μm² per μm³ by 5 eV. The sphere's plasmon needs ε₁ near −3.5 and a small ε₂.", "From 6.94 eV to 7.30 eV, ε₁ is negative for one polarisation and positive for another, and that is the widest of several such stretches. But to count as hyperbolic it has to be larger in size than ε₂ in both, and no such range is 0.05 eV wide. Within that stretch it comes nearest at 7.16 eV, where ε is 0.28 + 3.5i along a, −0.07 + 3.9i along b and 0.30 + 3.7i along c."]}, "run_times": {"this_property": ["r²SCAN single point with independent-particle optics (11 atoms, 432 k-points, 191 bands, k·p interpolation between the k-points): 3.5 min on 4 vCPUs (AMD EPYC)."]}}